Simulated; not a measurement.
{"formula": "C6H6N4O3Pb", "space_group": "P-1", "property": "electric field gradients and quadrupole couplings", "method": {"name": "r²SCAN+rVV10", "program": "dft", "known_error": "In our tests on 74 crystals, 83 quadrupole couplings of various elements lay typically 10% from the measured ones, and within 25% four times in five, though small ones can be far off."}, "notes": ["The gradients are for atoms at rest. Vzz is the tensor's principal value of largest size. A coupling is the size of eQVzz/h, for the isotope's tabulated quadrupole moment Q (Stone, IAEA, INDC(NDS)-0833, 2021). A site's number counts its element's sites in the structure's order.", "Spin–orbit coupling is left out, which can move the gradients at and beside Pb. In our tests it moved some heavy elements' by next to nothing, and Bi's in Bi₂Se₃ by over half.", "We haven't compared a gradient at Pb with measurement, so the known error doesn't cover it.", "Our tests had no ²H, and no ¹⁴N in a molecule. Where water or a CH₃, NH₃ or NH₄ group turns, a measured coupling is an average, and can be far smaller.", "The remaining notes are on the crystal's structure and ground state.", "r²SCAN makes azides too stable beside N₂. So an azide can seem stable though the real one would release energy by giving off N₂.", "The gap in r²SCAN+rVV10 is typically 20 to 30% too narrow, by our tests."], "caution": "Some of these results are doubtful; see the notes after them.", "structure": {"cell": {"a": 6.864, "b": 7.92, "c": 8.559, "alpha": 87.19, "beta": 70.17, "gamma": 69.75}, "sites": [["Pb", "2i", 0.0627, 0.4114, 0.2236], ["C", "2i", 0.1636, 0.9075, 0.6363], ["C", "2i", 0.1626, 0.2216, 0.6051], ["C", "2i", 0.2291, 0.0339, 0.5339], ["C", "2i", 0.3257, 0.6893, 0.4183], ["C", "2i", 0.3478, 0.9822, 0.3655], ["C", "2i", 0.3972, 0.807, 0.3069], ["O", "2i", 0.0701, 0.2532, 0.7622], ["O", "2i", 0.1926, 0.343, 0.51], ["O", "2i", 0.2069, 0.1053, 0.017], ["N", "2i", 0.2088, 0.7389, 0.58], ["N", "2i", 0.21, 0.5351, 0.9174], ["N", "2i", 0.3157, 0.6284, 0.9093], ["N", "2i", 0.4226, 0.7165, 0.9025], ["H", "2i", 0.0662, 0.9442, 0.7672], ["H", "2i", 0.1612, 0.1453, 0.9207], ["H", "2i", 0.2842, 0.9754, -0.0049], ["H", "2i", 0.3615, 0.5504, 0.379], ["H", "2i", 0.4036, 0.0774, 0.283], ["H", "2i", 0.4917, 0.7609, 0.1775]], "relaxed_in": "r²SCAN+rVV10", "starting_structure": "a measured one from the Crystallography Open Database"}, "values": {"sites": {"Pb": {"Vzz_1e21_V_per_m2": 9.88, "asymmetry": 0.77}, "C1": {"Vzz_1e21_V_per_m2": 3.52, "asymmetry": 0.7}, "C2": {"Vzz_1e21_V_per_m2": 3.72, "asymmetry": 0.3}, "C3": {"Vzz_1e21_V_per_m2": 2.4, "asymmetry": 0.44}, "C4": {"Vzz_1e21_V_per_m2": 3.37, "asymmetry": 0.71}, "C5": {"Vzz_1e21_V_per_m2": 4.1, "asymmetry": 0.07}, "C6": {"Vzz_1e21_V_per_m2": 3.35, "asymmetry": 0.15}, "O1": {"Vzz_1e21_V_per_m2": -10.5, "asymmetry": 0.82, "isotope": "17O", "quadrupole_coupling_size_MHz": 6.52, "highest_NQR_line_MHz": 1.78}, "O2": {"Vzz_1e21_V_per_m2": -11.8, "asymmetry": 0.52, "isotope": "17O", "quadrupole_coupling_size_MHz": 7.28, "highest_NQR_line_MHz": 2.09}, "O3": {"Vzz_1e21_V_per_m2": -14.3, "asymmetry": 0.75, "isotope": "17O", "quadrupole_coupling_size_MHz": 8.88, "highest_NQR_line_MHz": 2.45}, "N1": {"Vzz_1e21_V_per_m2": -7.84, "asymmetry": 0.25, "Vzz_axis": "at 59° to its shortest bond (to C)", "isotope": "14N", "quadrupole_coupling_size_MHz": 3.87, "highest_NQR_line_MHz": 3.15}, "N2": {"Vzz_1e21_V_per_m2": 5.36, "asymmetry": 0.21, "Vzz_axis": "towards a neighbouring N", "isotope": "14N", "quadrupole_coupling_size_MHz": 2.65, "highest_NQR_line_MHz": 2.13}, "N3": {"Vzz_1e21_V_per_m2": -1.01, "asymmetry": 0.13, "Vzz_axis": "towards a neighbouring N", "isotope": "14N", "quadrupole_coupling_size_MHz": 0.501, "highest_NQR_line_MHz": 0.392}, "N4": {"Vzz_1e21_V_per_m2": 2.5, "asymmetry": 0.81, "Vzz_axis": "towards a neighbouring N", "isotope": "14N", "quadrupole_coupling_size_MHz": 1.24, "highest_NQR_line_MHz": 1.18}, "H1": {"Vzz_1e21_V_per_m2": 2.68, "asymmetry": 0.06, "isotope": "2H", "quadrupole_coupling_size_MHz": 0.185, "highest_NQR_line_MHz": 0.142}, "H2": {"Vzz_1e21_V_per_m2": 3.44, "asymmetry": 0.15, "isotope": "2H", "quadrupole_coupling_size_MHz": 0.238, "highest_NQR_line_MHz": 0.187}, "H3": {"Vzz_1e21_V_per_m2": 3.84, "asymmetry": 0.12, "isotope": "2H", "quadrupole_coupling_size_MHz": 0.265, "highest_NQR_line_MHz": 0.207}, "H4": {"Vzz_1e21_V_per_m2": 2.75, "asymmetry": 0.05, "isotope": "2H", "quadrupole_coupling_size_MHz": 0.19, "highest_NQR_line_MHz": 0.145}, "H5": {"Vzz_1e21_V_per_m2": 2.76, "asymmetry": 0.02, "isotope": "2H", "quadrupole_coupling_size_MHz": 0.191, "highest_NQR_line_MHz": 0.144}, "H6": {"Vzz_1e21_V_per_m2": 2.8, "asymmetry": 0.06, "isotope": "2H", "quadrupole_coupling_size_MHz": 0.194, "highest_NQR_line_MHz": 0.148}}}, "ground_state": {"method": "r²SCAN+rVV10", "program": "dft", "energy_above_hull_meV_per_atom": 235, "magnetic_order": "none"}, "notes_on_the_results": {"notes": ["By Löwdin's projections, N1's p orbital along the axis of Vzz holds 1.54 electrons, and the two across it 1.18 each on average; N2's p orbital along the axis of Vzz holds 1.15 electrons, and the two across it 1.37 each on average; N4's p orbital along the axis of Vzz holds 1.20 electrons, and the two across it 1.28 each on average. These counts move charge from anions to cations, so they compare only between sites with like neighbours, and to about 0.03 electron. In our tests such counts followed large changes of a gradient, but not always those of about 10%.", "Where the asymmetry is near 1, Vzz's sign and axis say little."]}, "run_times": {"this_property": ["r²SCAN+rVV10 single point with electric field gradients (40 atoms, 120 k-points): 20 s on 16 vCPUs (AMD EPYC).", "r²SCAN+rVV10 single point (40 atoms, 120 k-points): 32 s on 16 vCPUs (AMD EPYC).", "Together these used 14 vCPU-minutes."]}}